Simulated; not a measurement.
{"material": "amorphous SiO₂/largely crystalline HfO₂ with an oxide layer of 75% Ho and 25% Ce", "family": "dipole layers between amorphous silica and largely crystalline hafnia", "design": {"dopant": "Ho", "codopant": "Ce", "share": 25}, "added_cations_1e14_per_cm2": {"Ce": 1.81, "Ho": 5.44}, "method": "Learned potentials made this structure. NEP89 quenched the two films, and PET-MAD relaxed them, and then, with every mass set to 25 u, melted the middle of the stack at 5000 K, held it at 3200 K for 4.5 ps, cooled it to 1400 K in 9 ps and then to 100 K, and relaxed it. r²SCAN in our DFT code at 500 eV (PAW, Γ point, dipole correction) then relaxed it for up to 12 steps, towards 0.12 eV/Å. Atoms tagged 0 stayed where the potentials put them, and those tagged 2 moved as one body. The undoped stacks' and crystalline oxides' values were calculated beforehand in our DFT code, with the same PAW files. A threshold shift is the vacuum step of a blank, which is the same stack with a layer of HfO₂, less this stack's. The learned potential is poor for open 4f shells, so it melted Y in place of Ho, and only the DFT relaxation tells the two apart. There Ho is trivalent, with its 4f electrons held in the core, so their levels are left out of the gap.", "check_against_measurements": "This method missed its check: for six elements, differences between mean shifts were 0.32 V off, where 0.25 was allowed and predicting no change gives 0.44. That supports a large change's direction, and not its size. The other quantities are unchecked. No measured shift was compared for Ce. No measured shift was compared for Ho.", "limits": "There is no silicon channel, gate metal or fixed charge, and the layer was put at the interface by hand. The potentials have no explicit long-range electrostatics. PET-MAD's energies favour large dipoles more than r²SCAN's do, so it probably exaggerates differences between layers. The slab's free faces can set its gap. The melt's height is fixed by an assumed volume for each oxide, which the added thickness mostly repeats.", "note": "This is one small glass. Its step scatters from glass to glass by 0.6 to 1.2 V, depending on the layer, so only the mean of many is a prediction. A state's shares are as our DFT code divides it among the atoms, and another division would give other shares.", "caution": "Some of these results are doubtful; see the notes after them.", "zero_of_the_shifts": "The blank only adds HfO₂ to HfO₂, which should shift nothing, yet its vacuum step lies 0.26 ± 0.05 V from that of the stack with no layer, for an unknown cause. So the zero of these shifts is unsure by about that much, and those from the blank were mostly more negative than the measured ones.", "threshold_shift_of_all_cells_V": {"mean": -0.411, "standard_error": 0.067, "cells": 126, "mean_from_the_stack_with_no_layer": -0.133}, "r2SCAN": {"vacuum_step_hafnia_less_silica_eV": -0.43, "slab_gap_eV": 0.975, "highest_filled_state_shares": {"O": 0.95, "Si": 0.0, "Hf": 0.03, "Ho": 0.01, "Ce": 0.0}, "lowest_empty_state_shares": {"O": 0.03, "Si": 0.0, "Hf": 0.0, "Ho": 0.0, "Ce": 0.96}, "threshold_shift_V": -1.26, "largest_force_left_eV_per_angstrom": 0.098, "dopants": {"Ce": {"effective_coordination_number": 4.93, "oxygen_bond_angstrom": 2.214, "share_of_its_oxygens_on_Si": 0.36, "share_of_its_oxygens_on_Hf": 0.64}, "Ho": {"effective_coordination_number": 5.3, "oxygen_bond_angstrom": 2.261, "share_of_its_oxygens_on_Si": 0.33, "share_of_its_oxygens_on_Hf": 0.7}}, "Si_O_Si_bridges": 43, "oxygens_on_one_Si": 10, "O_O_bonds": 0}, "structure_from_the_learned_potentials": {"cell_angstrom": [10.5, 10.5, 29.0], "elements": "O O O O O O O O O Si O O Si Si O Si Si Si O O O O O O O Si O O O O O Si O O O O O O O O O O Si Si Si O Si O O O Si O O O Si Si O O Si Si Si O Si O Si Si O O Si O Si Si O Hf O O O O O O O Hf Hf O O O Hf Hf O Hf O O O Hf Hf O Hf O O O Hf O O O O O O Hf O O O O Hf O O Hf O Hf Hf O O O O Hf O Hf O O O O O Hf O Hf Hf O Hf Hf O Hf O Hf O O O O Ho O O Ho O O Ce Ho Ce O Ho O Ho O Ho O O O O", "tags": "100100010010101110101101110110001101111000110010000000101110111110110000222121121221112121122211111112121211212221111122122112111222221221222122111111111111111111111", "positions_angstrom": [[1.804, 1.361, 10.461], [7.977, 2.748, 6.802], [0.426, 9.484, 7.385], [0.865, 7.87, 11.217], [2.584, 2.646, 5.675], [4.185, 0.449, 6.136], [9.515, 9.741, 5.198], [1.731, 5.796, 9.87], [2.039, 4.202, 7.701], [7.746, 1.691, 7.998], [10.203, 9.949, 12.358], [6.371, 1.012, 7.541], [2.669, 0.702, 9.287], [0.568, 9.525, 5.758], [5.525, 3.842, 13.125], [5.322, 5.155, 9.59], [2.024, 6.767, 11.151], [9.56, 9.828, 8.172], [4.307, 0.908, 9.492], [1.297, 8.131, 5.261], [8.56, 5.924, 10.134], [2.852, 9.556, 9.368], [8.597, 4.931, 5.561], [7.472, 5.545, 12.566], [7.496, 2.161, 9.568], [1.981, 1.513, 12.079], [0.085, 3.268, 6.173], [9.993, 5.403, 12.358], [5.775, 6.468, 10.443], [8.351, 9.051, 7.417], [9.152, 0.88, 8.002], [5.559, 10.349, 6.794], [3.217, 2.628, 12.34], [8.823, 7.805, 11.813], [2.138, 6.81, 7.437], [4.434, 10.45, 14.263], [9.711, 9.357, 9.729], [5.642, 1.739, 11.632], [0.671, 2.205, 12.703], [9.245, 4.48, 8.145], [2.243, 1.184, 7.827], [7.773, 6.522, 7.512], [8.724, 6.182, 11.723], [5.04, 7.621, 11.314], [9.147, 3.828, 6.636], [1.614, 5.299, 5.378], [4.715, 3.076, 11.925], [8.038, 7.598, 5.175], [1.598, 0.23, 5.425], [6.657, 4.666, 8.772], [1.607, 3.85, 6.183], [4.051, 5.562, 8.695], [10.165, 6.702, 6.541], [6.602, 9.758, 5.654], [7.218, 1.838, 11.118], [1.216, 6.734, 6.102], [2.448, 0.054, 12.654], [5.584, 7.876, 12.776], [4.489, 9.765, 9.394], [2.69, 1.112, 6.258], [7.152, 4.098, 13.199], [3.467, 7.47, 11.03], [10.03, 8.804, 11.261], [5.325, 9.147, 10.638], [2.914, 9.824, 14.05], [8.066, 5.465, 8.692], [4.802, 3.984, 10.599], [7.876, 2.941, 12.199], [8.619, 6.443, 6.139], [5.19, 9.317, 8.026], [2.451, 5.576, 8.449], [8.099, 9.102, 5.805], [5.576, 4.052, 22.007], [4.106, 7.553, 23.395], [2.811, 2.306, 23.77], [9.37, 9.1, 20.154], [5.253, 9.302, 23.82], [7.049, 5.969, 20.169], [7.953, 0.418, 18.456], [8.106, 4.054, 21.817], [9.368, 9.294, 16.299], [6.693, 5.802, 22.298], [1.442, 2.306, 22.295], [1.543, 2.383, 20.26], [1.435, 5.653, 20.266], [2.64, 4.209, 18.476], [1.443, 9.304, 22.292], [0.501, 3.982, 19.542], [0.004, 2.302, 23.821], [9.363, 3.708, 16.136], [9.219, 1.618, 15.779], [2.812, 9.307, 23.767], [2.81, 5.809, 23.769], [4.106, 0.552, 23.397], [7.729, 4.027, 19.588], [9.423, 5.277, 19.652], [4.058, 4.207, 19.846], [6.069, 1.444, 17.159], [2.232, 5.816, 12.45], [0.814, 3.176, 15.198], [7.569, 10.464, 16.454], [2.856, 7.554, 21.81], [1.917, 9.393, 20.201], [5.251, 5.802, 23.82], [7.998, 3.946, 17.522], [8.061, 5.805, 23.774], [6.852, 2.234, 20.242], [5.885, 0.698, 19.314], [0.326, 4.055, 22.008], [7.466, 0.089, 14.413], [0.327, 7.555, 22.007], [0.005, 9.304, 23.82], [9.357, 7.554, 23.4], [2.331, 1.539, 17.436], [9.772, 5.679, 15.656], [3.644, 6.89, 15.702], [0.439, 0.469, 18.759], [2.27, 3.531, 16.65], [4.105, 4.052, 23.398], [8.107, 0.554, 21.816], [9.394, 2.689, 19.813], [8.063, 2.306, 23.775], [8.108, 7.553, 21.816], [9.476, 7.341, 16.81], [4.22, 6.232, 19.623], [6.694, 2.304, 22.3], [6.272, 9.35, 20.051], [6.076, 9.264, 16.789], [5.719, 4.106, 18.745], [2.856, 0.555, 21.811], [5.578, 0.554, 22.008], [9.359, 0.553, 23.399], [0.328, 0.554, 22.004], [1.442, 5.806, 22.294], [2.5, 0.722, 19.549], [5.253, 2.303, 23.825], [6.694, 9.304, 22.297], [9.302, 0.551, 19.889], [5.58, 7.553, 22.007], [9.356, 4.053, 23.402], [8.062, 9.307, 23.773], [8.848, 7.222, 19.855], [2.854, 4.054, 21.814], [0.004, 5.804, 23.823], [2.059, 10.424, 15.297], [7.918, 7.311, 18.018], [9.239, 1.024, 13.322], [5.329, 6.075, 16.35], [0.132, 7.34, 18.318], [5.65, 7.538, 18.464], [0.295, 3.645, 17.574], [3.03, 8.229, 14.262], [4.174, 0.624, 16.474], [2.291, 7.418, 19.381], [1.016, 4.611, 13.596], [7.794, 0.452, 11.651], [5.936, 3.94, 16.582], [7.631, 3.847, 14.721], [0.431, 0.512, 16.645], [3.355, 7.746, 17.395], [6.103, 9.97, 12.886], [4.112, 10.325, 18.529], [4.216, 2.019, 19.789], [4.064, 2.901, 15.98], [2.442, 5.316, 15.526]]}, "structure_after_r2SCAN": {"cell_angstrom": [10.5, 10.5, 29.0], "elements": "O O O O O O O O O Si O O Si Si O Si Si Si O O O O O O O Si O O O O O Si O O O O O O O O O O Si Si Si O Si O O O Si O O O Si Si O O Si Si Si O Si O Si Si O O Si O Si Si O Hf O O O O O O O Hf Hf O O O Hf Hf O Hf O O O Hf Hf O Hf O O O Hf O O O O O O Hf O O O O Hf O O Hf O Hf Hf O O O O Hf O Hf O O O O O Hf O Hf Hf O Hf Hf O Hf O Hf O O O O Ho O O Ho O O Ce Ho Ce O Ho O Ho O Ho O O O O", "tags": "100100010010101110101101110110001101111000110010000000101110111110110000222121121221112121122211111112121211212221111122122112111222221221222122111111111111111111111", "positions_angstrom": [[1.854, 1.511, 10.396], [7.977, 2.748, 6.802], [0.426, 9.484, 7.385], [0.889, 7.923, 11.194], [2.584, 2.646, 5.675], [4.185, 0.449, 6.136], [9.515, 9.741, 5.198], [1.719, 5.829, 9.853], [2.039, 4.202, 7.701], [7.746, 1.691, 7.998], [10.237, 10.002, 12.345], [6.371, 1.012, 7.541], [2.71, 0.756, 9.284], [0.568, 9.525, 5.758], [5.587, 3.895, 13.077], [5.325, 5.163, 9.584], [2.054, 6.836, 11.093], [9.56, 9.828, 8.172], [4.351, 0.936, 9.463], [1.297, 8.131, 5.261], [8.576, 5.998, 10.092], [2.86, 9.614, 9.394], [8.597, 4.931, 5.561], [7.514, 5.61, 12.499], [7.485, 2.213, 9.528], [1.997, 1.622, 12.018], [0.085, 3.268, 6.173], [10.06, 5.472, 12.252], [5.78, 6.475, 10.428], [8.351, 9.051, 7.417], [9.152, 0.88, 8.002], [5.559, 10.349, 6.794], [3.246, 2.703, 12.343], [8.844, 7.864, 11.802], [2.138, 6.81, 7.437], [4.534, 10.471, 14.03], [9.721, 9.379, 9.724], [5.67, 1.761, 11.617], [0.672, 2.3, 12.606], [9.245, 4.48, 8.145], [2.243, 1.184, 7.827], [7.773, 6.522, 7.512], [8.772, 6.241, 11.674], [5.047, 7.638, 11.283], [9.147, 3.828, 6.636], [1.614, 5.299, 5.378], [4.753, 3.1, 11.916], [8.038, 7.598, 5.175], [1.598, 0.23, 5.425], [6.657, 4.666, 8.772], [1.607, 3.85, 6.183], [4.051, 5.562, 8.695], [10.165, 6.702, 6.541], [6.602, 9.758, 5.654], [7.23, 1.868, 11.069], [1.216, 6.734, 6.102], [2.453, 0.144, 12.526], [5.591, 7.87, 12.752], [4.501, 9.788, 9.395], [2.69, 1.112, 6.258], [7.212, 4.154, 13.105], [3.49, 7.54, 10.909], [10.057, 8.859, 11.254], [5.367, 9.168, 10.62], [2.994, 9.893, 13.878], [8.066, 5.465, 8.692], [4.809, 3.985, 10.577], [7.907, 2.994, 12.103], [8.619, 6.443, 6.139], [5.19, 9.317, 8.026], [2.451, 5.576, 8.449], [8.099, 9.102, 5.805], [5.782, 4.281, 21.717], [4.313, 7.782, 23.104], [3.017, 2.535, 23.479], [9.608, 9.315, 19.859], [5.459, 9.531, 23.53], [7.238, 6.238, 19.85], [8.162, 0.616, 18.224], [8.312, 4.283, 21.527], [9.582, 9.459, 16.036], [6.899, 6.031, 22.007], [1.648, 2.534, 22.004], [1.759, 2.61, 19.976], [1.638, 5.899, 19.974], [2.84, 4.424, 18.218], [1.65, 9.533, 22.002], [0.697, 4.209, 19.294], [0.211, 2.531, 23.531], [9.532, 3.808, 15.951], [9.378, 1.743, 15.532], [3.018, 9.536, 23.476], [3.016, 6.037, 23.478], [4.313, 0.781, 23.107], [7.923, 4.248, 19.338], [9.625, 5.508, 19.366], [4.255, 4.419, 19.596], [6.257, 1.583, 16.937], [2.35, 5.906, 12.384], [1.021, 3.228, 15.016], [7.766, 10.573, 16.277], [3.063, 7.783, 21.519], [2.122, 9.594, 19.906], [5.458, 6.031, 23.529], [8.18, 4.099, 17.3], [8.267, 6.034, 23.483], [7.049, 2.454, 19.956], [6.078, 0.9, 19.061], [0.532, 4.284, 21.717], [7.533, 0.224, 14.259], [0.534, 7.784, 21.716], [0.211, 9.533, 23.53], [9.564, 7.783, 23.109], [2.53, 1.689, 17.189], [10.007, 5.741, 15.367], [3.851, 6.988, 15.436], [0.633, 0.699, 18.504], [2.482, 3.66, 16.45], [4.312, 4.28, 23.107], [8.313, 0.783, 21.525], [9.596, 2.914, 19.572], [8.269, 2.535, 23.484], [8.314, 7.782, 21.525], [9.724, 7.488, 16.498], [4.423, 6.432, 19.365], [6.9, 2.533, 22.009], [6.48, 9.529, 19.759], [6.27, 9.384, 16.588], [5.92, 4.332, 18.493], [3.062, 0.783, 21.521], [5.785, 0.783, 21.717], [9.565, 0.782, 23.108], [0.534, 0.783, 21.713], [1.648, 6.034, 22.003], [2.689, 0.926, 19.279], [5.459, 2.532, 23.534], [6.901, 9.532, 22.007], [9.512, 0.774, 19.65], [5.787, 7.782, 21.716], [9.563, 4.282, 23.111], [8.268, 9.535, 23.482], [9.053, 7.45, 19.566], [3.06, 4.283, 21.523], [0.21, 6.033, 23.532], [2.233, 10.519, 15.162], [8.169, 7.495, 17.692], [9.281, 1.133, 13.21], [5.522, 6.149, 16.048], [0.392, 7.526, 17.971], [5.891, 7.681, 18.234], [0.487, 3.76, 17.341], [3.039, 8.297, 14.037], [4.36, 0.762, 16.242], [2.526, 7.63, 19.101], [1.111, 4.729, 13.518], [7.841, 0.484, 11.548], [6.118, 4.061, 16.371], [7.755, 3.911, 14.596], [0.607, 0.7, 16.413], [3.606, 7.869, 17.113], [6.227, 9.952, 12.793], [4.31, 10.5, 18.279], [4.42, 2.227, 19.486], [4.265, 3.008, 15.764], [2.619, 5.422, 15.302]]}, "notes_on_the_results": {"known_limit": "Where our DFT code holds a lanthanide's 4f shell in the core, it uses pslibrary's PAW files with an added f projector. That projector was set by agreement with VASP, so a repeat in VASP isn't wholly independent. "}, "run_times": ["melt and quench of 2 cells with the learned potential PET-MAD, 64 runs (165 atoms): 2,097 to 5,542 s each on 4 vCPUs (AMD EPYC, Intel Xeon).", "r²SCAN relaxation in our DFT code, 128 runs (165 atoms): 341 to 6,477 s each on 16 vCPUs (AMD EPYC, Intel Xeon).", "HSE06 single point in our DFT code, 4 runs (165 atoms): 601 to 777 s each on 16 vCPUs (AMD EPYC)."]}